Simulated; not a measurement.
{"title": "Ru dissolved in WC", "series": ["Guests in WC, between the sites", "Guests in WC, on the C site", "Guests in WC, on the W site", "Ru in conducting carbides, between the sites", "Ru in conducting carbides, on a metal's site", "Ru in conducting carbides, on a non-metal's site"], "method": "Plane-wave PAW DFT in our DFT code, in a neutral periodic cell of the ideal crystal, of fixed size, at 0 K, with no zero-point energy or spin–orbit coupling. The learned potential PET-OMat-S 1.0 proposed starting structures, and gives none of the values. r²SCAN relaxed them with quicker settings: a 2×2×2 k-mesh, a smearing of 0.2 eV, coarser grids, larger cores for a host's late metals, and plane waves that fade out around 390 eV. r²SCAN's energies are single points at those structures, on a 6×6×6 mesh (interpolated from a coarser one) with that cutoff at 450 eV and a search for lower electronic and magnetic states, and are extrapolated from a smearing of 0.1 eV to none. PBEsol, RPBE and optB86b-vdW gave single points on the coarse mesh, with spin only where r²SCAN has moments and with those structures stretched to each one's own lattice, and take r²SCAN's correction for the mesh.", "definitions": "A solution energy is that of putting one guest atom in the crystal, and is positive where that costs energy. The guest comes from hexagonal close-packed Ru. A removed host atom goes to a reservoir at either of two limits. Each is where the host meets that pure element (body-centred cubic W; diamond) or, if that comes first, where the other element's vacancies cost nothing. Each method has its own limits, which are named as in r²SCAN. These are outer bounds, which ignore antisites, the host's other compounds and any that the guest would form. A relaxation volume is by how much the defect would swell the crystal at a fixed shape (which the bulk modulus also assumes), from the cell's pressure. The strain energy is roughly what that swelling would take off the solution energy, and hasn't been taken off. A route's highest saddle includes the making of any vacancy, and so is its activation energy in equilibrium, along its easiest direction. Routes and sites that aren't listed aren't compared, and may be lower.", "known_errors": "These solution energies haven't been checked against measurements. Interstitials' barriers in compounds haven't been checked against measurements. In compounds, activation energies were on average 51% off the measured ones, and 9 of 10 were too high. That misses our mark for the values. In tests, a final mesh 1.6 times as dense moved 9 solution energies by 0.03 eV on average (0.9% of their size, and 0.06 eV at most). Cells of twice the size moved 15 solution energies by 0.05 eV on average (1.4% of their size, and 0.19 eV at most). VASP in our DFT code's place moved 9 solution energies by 0.01 eV on average (0.3% of their size, and 0.03 eV at most).", "doubts": ["Some of these results are doubtful; see the notes after them."], "host": {"name": "WC", "structure": "WC type", "space_group": "P-6m2 (187)", "r²SCAN lattice constants, Å": [2.913, 2.913, 2.836], "r²SCAN bulk modulus, GPa": 404, "supercell": "128 sites, at least 11.34 Å from their images", "formation energy, eV per atom": {"r²SCAN": -0.23, "PBEsol": -0.25, "RPBE": -0.2, "optB86b-vdW": -0.25}, "r²SCAN mean Bader charges, e": {"W": 1.49, "C": -1.49}, "r²SCAN chemical potentials, in eV from the pure elements'": {"W-rich": {"W": 0.0, "C": -0.46}, "C-rich": {"W": -0.46, "C": 0.0}}}, "sites": {"on the W site": {"solution energy, eV": {"against pure W": {"r²SCAN": 1.16, "PBEsol": 1.18, "RPBE": 1.15, "optB86b-vdW": 1.22}, "W-rich": {"r²SCAN": 1.16, "PBEsol": 1.18, "RPBE": 1.15, "optB86b-vdW": 1.22}, "C-rich": {"r²SCAN": 0.7, "PBEsol": 0.69, "RPBE": 0.75, "optB86b-vdW": 0.73}}, "agreement": "r²SCAN, PBEsol, RPBE and optB86b-vdW put its value against pure W from 1.15 to 1.22 eV, a spread of 6% of r²SCAN's value.", "in r²SCAN": {"guest's nearest atoms' distances, Å": {"C": [2.2, 2.2, 2.2, 2.2, 2.2, 2.2], "W": [2.83, 2.83]}, "guest's Bader charge, e": 0.55, "guest's Bader volume, Å³": 12.4, "guest's moment, μB": 0.0, "relaxation volume, Å³": -1.5, "those distances in the perfect crystal, Å": {"C": [2.2, 2.2, 2.2, 2.2, 2.2, 2.2], "W": [2.84, 2.84]}, "guest's distance from the site, Å": 0.0, "largest move of a host atom, Å": 0.02, "strain energy of the fixed cell, eV": 0.0, "atoms around the guest (x y z from it, Å)": "C -1.47 -0.85 1.40; C 0.00 1.69 -1.40; C 0.00 1.69 1.40; C -1.47 -0.85 -1.40; C 1.47 -0.85 1.41; C 1.47 -0.85 -1.41; W 0.00 0.00 -2.83; W 0.00 0.00 2.83; W -2.91 -0.01 0.00; W -1.46 -2.51 0.00; W -1.45 2.52 0.00; W 1.46 -2.51 0.00; W 1.45 2.52 0.00; W 2.91 -0.01 0.00"}}, "on the C site": {"solution energy, eV": {"against pure C": {"r²SCAN": 7.83, "PBEsol": 7.92, "RPBE": 7.56, "optB86b-vdW": 7.79}, "W-rich": {"r²SCAN": 7.37, "PBEsol": 7.43, "RPBE": 7.15, "optB86b-vdW": 7.3}, "C-rich": {"r²SCAN": 7.83, "PBEsol": 7.92, "RPBE": 7.56, "optB86b-vdW": 7.79}}, "agreement": "r²SCAN, PBEsol, RPBE and optB86b-vdW put its value against pure C from 7.56 to 7.92 eV, a spread of 5% of r²SCAN's value.", "in r²SCAN": {"guest's nearest atoms' distances, Å": {"C": [2.2, 2.2], "W": [2.3, 2.3, 2.3, 2.3, 2.81, 2.81]}, "guest's Bader charge, e": -0.72, "guest's Bader volume, Å³": 14.1, "guest's moment, μB": 0.0, "relaxation volume, Å³": 14.6, "those distances in the perfect crystal, Å": {"W": [2.2, 2.2, 2.2, 2.2, 2.2, 2.2], "C": [2.84, 2.84]}, "guest's distance from the site, Å": 0.96, "largest move of a host atom, Å": 0.27, "strain energy of the fixed cell, eV": 0.2, "atoms around the guest (x y z from it, Å)": "C 0.65 -2.10 0.00; C 2.14 0.49 0.00; W 0.73 1.52 -1.57; W -0.95 -1.39 -1.57; W 0.73 1.52 1.57; W -0.95 -1.39 1.57; W 2.10 -1.21 -1.42; W 2.10 -1.21 1.42; W -2.23 1.29 1.43; W -2.23 1.29 -1.43; C -0.84 0.49 -2.87; C -0.84 0.49 2.87; C 0.66 3.07 0.00; C -2.32 -2.11 0.00"}}, "added, as an interstitial": {"solution energy, eV": {"r²SCAN": 10.93, "PBEsol": 10.99, "RPBE": 10.53, "optB86b-vdW": 10.8}, "agreement": "r²SCAN, PBEsol, RPBE and optB86b-vdW put it from 10.53 to 10.99 eV, a spread of 4% of r²SCAN's value.", "in r²SCAN": {"form": "The guest lies off the sites, 1.42 Å from the nearest.", "guest's nearest atoms' distances, Å": {"C": [1.84, 2.01, 2.03], "W": [2.32, 2.32, 2.36, 2.36]}, "guest's Bader charge, e": -0.38, "guest's Bader volume, Å³": 11.6, "guest's moment, μB": 0.0, "relaxation volume, Å³": 22.1, "atoms around the guest (x y z from it, Å)": "C 1.40 1.19 0.00; C -0.37 -1.97 0.00; C -1.88 0.74 0.00; W 1.30 -1.13 -1.56; W 1.30 -1.13 1.56; W -0.30 1.76 -1.55; W -0.30 1.76 1.55; W -1.81 -1.01 -1.46; W -1.81 -1.01 1.46; C 1.23 0.75 -2.85; C 1.23 0.75 2.85; C 2.68 -1.82 0.00; C -0.27 3.32 0.00; C -0.25 -1.82 -2.86; C -0.25 -1.82 2.86; C -1.72 0.76 -2.85; C -1.72 0.76 2.85; W 2.72 1.64 -1.45; W 2.72 1.64 1.45", "strain energy of the fixed cell, eV": 0.46}}}, "compared": {"W-rich": {"lowest of these sites": {"r²SCAN": "W site", "PBEsol": "W site", "RPBE": "W site", "optB86b-vdW": "W site"}, "each route's highest saddle over the guest on its lowest site, eV": {"as an interstitial": {"r²SCAN": 10.68, "PBEsol": 10.37, "RPBE": 10.2, "optB86b-vdW": 10.33}, "by W vacancies": {"r²SCAN": 10.36, "PBEsol": 10.68, "RPBE": 9.71, "optB86b-vdW": 10.33}, "by C vacancies": {"r²SCAN": 10.99, "PBEsol": 10.66, "RPBE": 10.24, "optB86b-vdW": 10.48}}, "lowest of these routes": {"r²SCAN": "by W vacancies", "PBEsol": "as an interstitial", "RPBE": "by W vacancies", "optB86b-vdW": "by W vacancies"}}, "C-rich": {"lowest of these sites": {"r²SCAN": "W site", "PBEsol": "W site", "RPBE": "W site", "optB86b-vdW": "W site"}, "each route's highest saddle over the guest on its lowest site, eV": {"as an interstitial": {"r²SCAN": 11.14, "PBEsol": 10.87, "RPBE": 10.6, "optB86b-vdW": 10.82}, "by W vacancies": {"r²SCAN": 9.9, "PBEsol": 10.19, "RPBE": 9.3, "optB86b-vdW": 9.84}, "by C vacancies": {"r²SCAN": 12.37, "PBEsol": 12.13, "RPBE": 11.45, "optB86b-vdW": 11.96}}, "lowest of these routes": {"r²SCAN": "by W vacancies", "PBEsol": "by W vacancies", "RPBE": "by W vacancies", "optB86b-vdW": "by W vacancies"}}}, "notes_on_the_results": {"doubts": ["The route by C vacancies has doubts, which its own record lists."]}, "run_times": ["r²SCAN relaxation of the perfect supercell, in our DFT code (128 atoms): 47 s on 16 vCPUs (AMD EPYC).", "r²SCAN single points at the full cutoff, on the fine mesh with a search for lower electronic states, and on the coarse mesh, in our DFT code, 7 runs (128 to 129 atoms): 473 to 876 s each on 16 vCPUs (AMD EPYC).", "single points in PBEsol, RPBE, optB86b-vdW, in our DFT code, 4 runs (128 to 129 atoms): 138 to 617 s each on 8 vCPUs (AMD EPYC).", "relaxations of a reference crystal or molecule in each functional, in our DFT code, 8 runs (1 to 8 atoms): 5 to 17 s each on 8 vCPUs (AMD EPYC).", "a search for single sites' forms with the learned potential PET-OMat-S 1.0, which only proposes structures, 2 runs (128 atoms): 63 to 97 s each on 4 vCPUs (AMD EPYC).", "r²SCAN relaxations of one site, in our DFT code, 2 runs (128 atoms): 191 to 318 s each on 8 vCPUs (AMD EPYC).", "a search for forms and paths with the learned potential PET-OMat-S 1.0, which only proposes structures (129 atoms): 4,543 s on 8 vCPUs (AMD EPYC).", "a stretch of the search for the lowest path, which is many r²SCAN relaxations and elastic bands, in our DFT code, 4 runs (129 atoms): 1,490 to 3,411 s each on 16 vCPUs (AMD EPYC).", "single points in HSE06, in our DFT code (129 atoms): 54 s on one H200."]}